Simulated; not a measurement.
{"formula": "Zr2AuGa3", "space_group": "Cm", "property": "electric field gradients and quadrupole couplings", "method": {"name": "r²SCAN", "program": "dft", "known_error": "These runs use's own PAW data, which differ from the ground state's."}, "notes": ["The gradients are for atoms at rest. Vzz is the tensor's principal value of largest size. A coupling is the size of eQVzz/h, for the isotope's tabulated quadrupole moment Q (Stone, IAEA, INDC(NDS)-0833, 2021). A site's number counts its element's sites in the structure's order.", "Spin–orbit coupling is left out, which can move the gradients at and beside Au. In our tests it moved some heavy elements' by next to nothing, and Bi's in Bi₂Se₃ by over half."], "caution": "Some of these results are doubtful; see the notes after them.", "structure": {"cell": {"a": 10.158, "b": 4.156, "c": 6.683, "beta": 130.53}, "sites": [["Zr", "2a", 0, 0, 0], ["Zr", "2a", 0.1108, 0, 0.6159], ["Au", "2a", 0.3896, 0, 0.2081], ["Ga", "2a", 0.3933, 0, 0.6097], ["Ga", "2a", 0.7091, 0, 0.4248], ["Ga", "2a", 0.7098, 0, 0.0088]], "relaxed_in": "r²SCAN", "starting_structure": "a guess, made by putting other elements into another crystal's structure, and relaxing or resizing it with learned potentials"}, "values": {"sites": {"Zr1": {"Vzz_1e21_V_per_m2": -5.13, "asymmetry": 0.23, "isotope": "91Zr", "quadrupole_coupling_size_MHz": 21.8, "highest_NQR_line_MHz": 6.48}, "Zr2": {"Vzz_1e21_V_per_m2": -5.11, "asymmetry": 0.06, "isotope": "91Zr", "quadrupole_coupling_size_MHz": 21.8, "highest_NQR_line_MHz": 6.52}, "Au": {"Vzz_1e21_V_per_m2": 14.1, "asymmetry": 0.39, "Vzz_axis": "at 72° to its shortest bond (to Ga)", "isotope": "197Au", "quadrupole_coupling_size_MHz": 186, "highest_NQR_line_MHz": 95.5}, "Ga1": {"Vzz_1e21_V_per_m2": 3.83, "asymmetry": 0.96, "isotope": "69Ga", "quadrupole_coupling_size_MHz": 15.8, "highest_NQR_line_MHz": 9.05}, "Ga2": {"Vzz_1e21_V_per_m2": 3.49, "asymmetry": 0.67, "isotope": "69Ga", "quadrupole_coupling_size_MHz": 14.4, "highest_NQR_line_MHz": 7.73}, "Ga3": {"Vzz_1e21_V_per_m2": 6.95, "asymmetry": 0.53, "isotope": "69Ga", "quadrupole_coupling_size_MHz": 28.7, "highest_NQR_line_MHz": 15.0}}}, "ground_state": {"method": "r²SCAN", "program": "dft", "energy_above_hull_meV_per_atom": 16, "magnetic_order": "none"}, "notes_on_the_results": {"notes": ["By Löwdin's projections in the DFT code, Au's d orbitals hold 9.50 electrons, and dxy + dx²−y² − (dxz + dyz)/2 − dz² is −0.03, with z along the axis of Vzz. These counts move charge from anions to cations, so they compare only between sites with like neighbours, and to about 0.03 electron. A positive imbalance makes Vzz more positive, but uneven p orbitals, which aren't counted, often outweigh it.", "The gradient at Au is less sure than the known error says. Those of linear gold(I) were 11 to 38% too small, and those of square-planar gold(III) up to 1.9 mm/s off, most of all where the measured one is near zero.", "At Zr1, Zr2, Ga1, Ga2 and Ga3, a coarser mesh of k-points may change the gradient by up to a quarter, or by 0.04 × 10²¹ V/m² where it is small.", "Where the asymmetry is near 1, Vzz's sign and axis say little."]}, "run_times": {"this_property": ["r²SCAN single point with electric field gradients (6 atoms, 3,840 k-points): 65 s on 16 vCPUs (Intel Xeon).", "r²SCAN single point with electric field gradients on a coarser k-mesh as a check (6 atoms, 1,792 k-points): 70 s on 4 vCPUs (Intel Xeon).", "r²SCAN single point (6 atoms, 864 k-points): 51 s on 4 vCPUs (AMD EPYC).", "Together these used 25 vCPU-minutes."]}}